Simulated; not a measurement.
{"material": "YBi2Cu2O4Se2", "space_group": "I4/mmm (139)", "method": "Plane-wave PAW DFT in our DFT code, on a perfect, fully ordered crystal, which may really be disordered, or stable only at another pressure or temperature. The main method, r²SCAN, relaxed it at 0 K within its space group, and searched its primitive cell for a lower electronic or magnetic state. Its Fermi surface is in r²SCAN, PBEsol, LAK (the meta-GGA of Lebeda, Aschebrock and Kümmel), HSE06 and r²SCAN with spin–orbit coupling, all from that structure and any moments, with no further search. Spin–orbit coupling is left out unless it's named. The interpolated bands were cut into sheets at a row of energies, for a thermal mean at 295 K, and Chambers's formula was summed over the electrons' semiclassical orbits on them, without magnetic breakdown. Except in any section on phonons, the scattering isn't calculated. Every state is assumed to have either the same mean free path λ or the same relaxation time, whose size then cancels from the weak-field Hall coefficient. The Hall tensors for assumed scattering in r²SCAN, PBEsol, LAK, HSE06 and r²SCAN with spin–orbit coupling, at 295 and 0 K, and any bands' parts of them, come instead from further runs, in which our own code summed the weak-field limit of Chambers's formula over the sheets' triangles, with no orbits. Those sheets were cut at the usual accuracy.", "definitions": "The Hall tensor R is that of E = (R B) × J, and is negative for electrons. Its mean is a third of its trace. The Hall density is 1/|eR|, from that mean, and counts the carriers only for a single round pocket. ρλ is the resistivity times an equal path, and its mean is that of the mean conductivity. The Hall mobility is the size of the mean R over the mean resistivity, so in an anisotropic metal it mixes directions. It's left out where the anisotropy is extreme, or puts it above the mobility for every choice of axes. The ballistic conductance is per area of the named plane. x lies along a, y in the plane of a and b, and z at right angles to both.", "tests": "Our tests, as shares of a Hall tensor's largest component (or of 0.5e-10 m³/C, if that is more), for assumed scattering: in the main method, finer meshes and sheets moved about 4,000 metals' tensors at 0 K by a median 0.3%, about one in 100 by over 10%, and the worst by 56%. Our own sum over the triangles stands in for the orbits where the usual sheets failed, where ρλ differs over tenfold between directions, or where the tensors at 0 and 295 K lie very far apart. In PBEsol, VASP with BoltzTraP2 repeated 131 cells of up to 8 atoms within a median 2.5% for equal paths and 5% for equal times, though a tenth were over about 20% off, and the worst 73%. The finer settings moved the mean transverse magnetoresistance at 100 T nm by a median 0.3% of itself and up to 20%, where it's over 0.001%. HSE06's k-mesh is twice as coarse as the others', and neither it nor the phonons' meshes were tested.", "lab_check": "Our Hall coefficients missed their lab check, which was fixed beforehand for equal paths. In 15 nonmagnetic compounds at room temperature, two of them silicides and none an aluminide, the main method's differed from the measured ones by a median 59%, with one sign wrong, and 5 of 14 elements' signs were wrong too. For equal times the compounds' differed by 57%, with no sign wrong. With the phonons' own scattering they differed by 39%, with no sign wrong, in the 14 that gave a value. Most of the measurements are of films or were read off figures, and three doubtful ones were left out. Other studies of three of our worst misses, which we looked for only afterwards, differ from those used by up to tenfold and lie nearer to ours, so these figures may overstate our errors up to twofold.", "doubts": ["Some of these results are doubtful; see the notes after them."], "with_the_phonons'_scattering": "Its phonons weren't calculated, so its stability is unchecked too.", "Hall_coefficient_at_295_K_for_assumed_scattering_1e-10_m3_C": {"r²SCAN": {"equal_mean_free_paths": {"field along a": -10.0, "field along c": 10.0, "mean": -3.32}, "equal_relaxation_times": {"field along a": -7.19, "field along c": 9.4, "mean": -1.66}}, "PBEsol": {"equal_mean_free_paths": {"field along a": -16.2, "field along c": 7.82, "mean": -8.17}, "equal_relaxation_times": {"field along a": -6.41, "field along c": 7.13, "mean": -1.9}}, "LAK": {"equal_mean_free_paths": {"field along a": -2.68, "field along c": 10.4, "mean": 1.67}, "equal_relaxation_times": {"field along a": -5.6, "field along c": 9.57, "mean": -0.542}}, "HSE06": {"equal_mean_free_paths": {"field along a": -0.904, "field along c": 9.88, "mean": 2.69}, "equal_relaxation_times": {"field along a": -4.66, "field along c": 8.8, "mean": -0.169}}, "r²SCAN with spin–orbit coupling": {"equal_mean_free_paths": {"field along a": -5.96, "field along c": 9.93, "mean": -0.666}, "equal_relaxation_times": {"field along a": -1.85, "field along c": 6.58, "mean": 0.959}}}, "its_mean_for_equal_paths": {"sign": "The methods disagree on its sign.", "range_across_methods_1e-10_m3_C": 10.9, "as_percent_of_their_mean_size": 330.0, "equal_times_give_the_opposite_sign_in": ["LAK", "HSE06", "r²SCAN with spin–orbit coupling"]}, "from_that_mean": {"r²SCAN": {"sign": "as of electrons", "Hall_density_1e22_per_cm3": 1.88, "Hall_density_per_atom": 0.317}, "PBEsol": {"sign": "as of electrons", "Hall_density_1e22_per_cm3": 0.764, "Hall_density_per_atom": 0.129, "Hall_mobility_for_each_nm_of_path_cm2_V_s": 1.78}}, "by_band_in_r²SCAN_for_equal_paths": {"about": "The bands near the Fermi level, upwards in energy, but for those with next to no part. Two that a screw axis sticks together on a face of the zone count as one.", "bands": [{"percent_of_the_conductivity": 27.9, "part_of_the_mean_Hall_coefficient_1e-10_m3_C": 4.31}, {"percent_of_the_conductivity": 72.1, "part_of_the_mean_Hall_coefficient_1e-10_m3_C": -7.63}]}, "magnetoresistance": {"about": "The rise of the resistivity in a field, in % and to no finer than 0.001, for equal paths. It depends only on the field times the path. A mean is over fields and currents along x, y and z. These values have no lab check.", "transverse_mean": {"r²SCAN": {"100 T nm": 1.5, "1000 T nm": 49.0}, "PBEsol": {"100 T nm": 2.0, "1000 T nm": 54.0}, "LAK": {"100 T nm": 1.1, "1000 T nm": 47.0}, "HSE06": {"100 T nm": 1.2, "1000 T nm": 45.0}, "r²SCAN with spin–orbit coupling": {"100 T nm": 1.5, "1000 T nm": 48.0}}, "longitudinal_mean": {"r²SCAN": {"100 T nm": 0.32, "1000 T nm": 6.9}, "PBEsol": {"100 T nm": 0.6, "1000 T nm": 8.4}, "LAK": {"100 T nm": 0.27, "1000 T nm": 6.7}, "HSE06": {"100 T nm": 0.25, "1000 T nm": 6.7}, "r²SCAN with spin–orbit coupling": {"100 T nm": 0.23, "1000 T nm": 5.0}}, "in_r²SCAN_at_100_T_nm": {"field along x": {"current along x": 0.044, "current along y": 0.037, "current along z": 2.4}, "field along y": {"current along x": 0.037, "current along y": 0.044, "current along z": 2.4}, "field along z": {"current along x": 2.1, "current along y": 2.1, "current along z": 0.88}}}, "Fermi_surface": {"r²SCAN": {"rho_lambda_1e-16_ohm_m2": {"along a": 32.5, "along c": 1290.0, "mean": 48.1}, "mean_speed_1e5_m_s": 3.44, "ballistic_conductance_1e15_S_m2": {"(001)": 0.0248, "(100)": 0.203, "(110)": 0.191, "(101)": 0.201, "(111)": 0.19}}, "PBEsol": {"rho_lambda_1e-16_ohm_m2": {"along a": 31.3, "along c": 617.0, "mean": 45.8}, "mean_speed_1e5_m_s": 3.48, "ballistic_conductance_1e15_S_m2": {"(001)": 0.0358, "(100)": 0.212, "(110)": 0.201, "(101)": 0.21, "(111)": 0.2}}, "LAK": {"rho_lambda_1e-16_ohm_m2": {"along a": 33.0, "along c": 1850.0, "mean": 49.1}, "mean_speed_1e5_m_s": 3.31, "ballistic_conductance_1e15_S_m2": {"(001)": 0.021, "(100)": 0.2, "(110)": 0.185, "(101)": 0.198, "(111)": 0.184}}, "HSE06": {"rho_lambda_1e-16_ohm_m2": {"along a": 32.3, "along c": 2120.0, "mean": 48.0}, "mean_speed_1e5_m_s": 4.62, "ballistic_conductance_1e15_S_m2": {"(001)": 0.0196, "(100)": 0.204, "(110)": 0.192, "(101)": 0.201, "(111)": 0.191}}, "r²SCAN with spin–orbit coupling": {"rho_lambda_1e-16_ohm_m2": {"along a": 32.8, "along c": 984.0, "mean": 48.4}, "mean_speed_1e5_m_s": 3.38, "ballistic_conductance_1e15_S_m2": {"(001)": 0.0278, "(100)": 0.202, "(110)": 0.189, "(101)": 0.199, "(111)": 0.188}}}, "at_0_K": {"Hall_coefficient_1e-10_m3_C": {"r²SCAN": {"equal_mean_free_paths": {"field along a": -0.825, "field along c": 10.1, "mean": 2.81}, "equal_relaxation_times": {"field along a": -6.7, "field along c": 9.56, "mean": -1.28}}, "PBEsol": {"equal_mean_free_paths": {"field along a": -13.6, "field along c": 7.83, "mean": -6.44}, "equal_relaxation_times": {"field along a": -1.59, "field along c": 8.09, "mean": 1.64}}, "LAK": {"equal_mean_free_paths": {"field along a": 0.219, "field along c": 10.3, "mean": 3.59}, "equal_relaxation_times": {"field along a": -5.8, "field along c": 9.51, "mean": -0.693}}, "HSE06": {"equal_mean_free_paths": {"field along a": -0.22, "field along c": 9.87, "mean": 3.14}, "equal_relaxation_times": {"field along a": -4.78, "field along c": 8.73, "mean": -0.277}}, "r²SCAN with spin–orbit coupling": {"equal_mean_free_paths": {"field along a": 3.96, "field along c": 10.2, "mean": 6.04}, "equal_relaxation_times": {"field along a": 0.398, "field along c": 6.2, "mean": 2.33}}}, "largest_change_of_a_component_with_finer_meshes_and_sheets_in_r²SCAN": {"equal_mean_free_paths": {"1e-10_m3_C": 0.017, "percent_of_the_largest_component": 0.2}, "equal_relaxation_times": {"1e-10_m3_C": 0.072, "percent_of_the_largest_component": 0.8}}}, "copper_calculated_likewise": {"Hall_coefficient_at_295_K_1e-10_m3_C": {"with_the_phonons'_scattering": {"r²SCAN": -0.399, "PBEsol": -0.389, "RPBE": -0.477}, "equal_mean_free_paths": {"r²SCAN": -0.357, "PBEsol": -0.358, "LAK": -0.35, "HSE06": -0.375}, "equal_relaxation_times": {"r²SCAN": -0.452, "PBEsol": -0.453, "LAK": -0.444, "HSE06": -0.472}}, "transverse_magnetoresistance_at_100_T_nm_percent": {"r²SCAN": 0.027, "PBEsol": 0.027, "LAK": 0.027, "HSE06": 0.028}}, "structure_in_r²SCAN": {"conventional_cell": {"lengths_A": [3.8643, 3.8643, 24.869], "angles_deg": [90.0, 90.0, 90.0]}, "primitive_vectors_A": [[-1.9321, 1.9321, 12.4345], [1.9321, -1.9321, 12.4345], [1.9321, 1.9321, -12.4345]], "fractional_sites": [["Y", 0.0, 0.0, 0.0], ["Bi", 0.3998, 0.3998, 0.0], ["Bi", 0.6002, 0.6002, 0.0], ["Cu", 0.75, 0.25, 0.5], ["Cu", 0.25, 0.75, 0.5], ["O", 0.5555, 0.0555, 0.5], ["O", 0.0555, 0.5555, 0.5], ["O", 0.4445, 0.9445, 0.5], ["O", 0.9445, 0.4445, 0.5], ["Se", 0.1896, 0.1896, 0.0], ["Se", 0.8104, 0.8104, 0.0]]}, "notes_on_the_results": {"doubts": ["In HSE06 the program warned of a possible lower state, with a gap or unpaired spins, though true metals can get that warning too. None was searched for.", "In r²SCAN its ρλ differs 40-fold between directions, so a polycrystal's Hall coefficient can lie far from this mean.", "In r²SCAN, LAK, HSE06 and r²SCAN with spin–orbit coupling it conducts so poorly in some direction that the Hall components with the current or the Hall voltage along it, and so their mean, may be numerically unsure.", "In r²SCAN and r²SCAN with spin–orbit coupling the Hall tensor's terms change sharply with energy, which our row of energies may not resolve, so at 295 K it may be 10% off or more."]}, "run_times": ["relaxation of the crystal in our DFT code, with no result as it ran out of memory: 880 s on 32 vCPUs (AMD EPYC).", "r²SCAN relaxation of the crystal, with a search for lower electronic states, in our DFT code (11 atoms): 165 s on one H100.", "r²SCAN Fermi sheets at 295 K, with their orbits in a magnetic field, in our DFT code (11 atoms): 109 s on 16 vCPUs (AMD EPYC).", "r²SCAN Fermi sheets at 0 K, with their orbits in a magnetic field, in our DFT code, 2 runs (11 atoms): 198 to 214 s each on 16 vCPUs (AMD EPYC, Intel Xeon).", "PBEsol Fermi sheets at 295 K, with their orbits in a magnetic field, in our DFT code (11 atoms): 73 s on 16 vCPUs (AMD EPYC).", "PBEsol Fermi sheets at 0 K, with their orbits in a magnetic field, in our DFT code (11 atoms): 148 s on 16 vCPUs (Intel Xeon).", "LAK Fermi sheets at 295 K, with their orbits in a magnetic field, in our DFT code (11 atoms): 144 s on 16 vCPUs (Intel Xeon).", "LAK Fermi sheets at 0 K, with their orbits in a magnetic field, in our DFT code (11 atoms): 118 s on 16 vCPUs (Intel Xeon).", "HSE06 Fermi sheets at 295 K, with their orbits in a magnetic field, in our DFT code (11 atoms): 674 s on 16 vCPUs (AMD EPYC).", "HSE06 Fermi sheets at 0 K, with their orbits in a magnetic field, in our DFT code (11 atoms): 1,460 s on 16 vCPUs (AMD EPYC 9755).", "r²SCAN with spin–orbit coupling Fermi sheets at 295 K, with their orbits in a magnetic field, in our DFT code (11 atoms): 294 s on 16 vCPUs (AMD EPYC).", "r²SCAN with spin–orbit coupling Fermi sheets at 0 K, with their orbits in a magnetic field, in our DFT code (11 atoms): 495 s on 16 vCPUs (Intel Xeon).", "r²SCAN Fermi sheets at 295 K, for the sum over their triangles, in our DFT code (11 atoms): 491 s on 16 vCPUs (Intel Xeon).", "PBEsol Fermi sheets at 295 K, for the sum over their triangles, in our DFT code (11 atoms): 203 s on 16 vCPUs (AMD EPYC).", "LAK Fermi sheets at 295 K, for the sum over their triangles, in our DFT code (11 atoms): 384 s on 16 vCPUs (Intel Xeon).", "HSE06 Fermi sheets at 295 K, for the sum over their triangles, in our DFT code (11 atoms): 2,545 s on 16 vCPUs (AMD EPYC).", "r²SCAN with spin–orbit coupling Fermi sheets at 295 K, for the sum over their triangles, in our DFT code, in which at least one calculation stopped for want of memory: 437 s on 16 vCPUs (Intel Xeon).", "r²SCAN with spin–orbit coupling Fermi sheets at 295 K, for the sum over their triangles, in our DFT code (11 atoms): 1,252 s on 32 vCPUs (Intel Xeon).", "r²SCAN Fermi sheets at 0 K, for the sum over their triangles, in our DFT code (11 atoms): 336 s on 16 vCPUs (Intel Xeon)."]}